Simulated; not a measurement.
{"formula": "YCuMo2O8", "space_group": "P1", "property": "spin–orbit splittings at the band edges", "method": {"name": "r²SCAN with spin–orbit coupling", "program": "dft", "known_error": "In our tests on 11 semiconductors with no atom heavier than tellurium, r²SCAN's split-off energies were typically 5% under the measured ones (in Carrier and Wei, arXiv:cond-mat/0403409), while its gaps are usually too narrow, and its spin splittings have had only one test against measurement (Sakano et al., arXiv:1205.3005)."}, "notes": ["The bands, and so the gap, were made self-consistent with spin–orbit coupling, with no atom moved.", "Coordinates of k are in the reciprocal axes of the conventional cell.", "The remaining notes are on the crystal's structure and ground state.", "r²SCAN binds monovalent Cu in oxides too weakly against divalent Cu and the metal, by about 0.1 eV for each Cu atom in our test against measurement. So it makes Cu₂O unstable against CuO and Cu, though the real one is stable.", "r²SCAN puts Cu's and Ag's filled d levels too high, so such a compound's gap is typically 0.8 to 1.5 eV too narrow, and can close."], "structure": {"cell": {"a": 4.969, "b": 6.018, "c": 6.021, "alpha": 110.29, "beta": 92.6, "gamma": 112.93}, "sites": [["Y", "1a", 0, 0, 0], ["Cu", "1a", 0.4679, 0.9774, 0.4688], ["Mo", "1a", 0.238, 0.4697, 0.6744], ["Mo", "1a", 0.763, 0.5289, 0.328], ["O", "1a", -0.0016, 0.2527, 0.7883], ["O", "1a", 0.0394, 0.6957, 0.6719], ["O", "1a", 0.4473, 0.29, 0.5214], ["O", "1a", 0.4948, 0.2705, 0.0695], ["O", "1a", 0.5108, 0.7287, 0.9318], ["O", "1a", 0.5558, 0.7111, 0.4777], ["O", "1a", 0.9619, 0.3027, 0.3321], ["O", "1a", 1.0157, 0.7519, 0.2206]], "relaxed_in": "r²SCAN", "starting_structure": "a calculated one from the Alexandria database"}, "values": {"r²SCAN_gap_without_the_coupling_eV": 0.89, "r²SCAN_gap_with_the_coupling_eV": 0.88, "valence_top_at": "zone-boundary point k = (0.5, −0.5, 0)", "conduction_bottom_at": "near k = (0.1, −0.5, 0.52)", "valence_spin_splitting_meV": 0, "valence_spin_splitting_coefficient_α_eV_Å": "under 0.05", "conduction_spin_splitting_meV": 5, "conduction_spin_splitting_coefficient_α_eV_Å": "under 0.05"}, "ground_state": {"method": "r²SCAN", "program": "dft", "energy_above_hull_meV_per_atom": 29, "magnetic_order": "none"}, "notes_on_the_results": {"notes": ["Without the coupling, neither edge is a threefold level that lies clear of the other bands, so no split-off energy is given.", "Spins at the valence edge: the band's two branches lie within 1 meV of each other. Near the zone-boundary point k = (0.5, −0.5, 0) they have no splitting that is linear in k, or one with a coefficient under 0.05 eV Å. The fit gives about 0.037, which is too small to be resolved here.", "Spins at the conduction edge: the band's two branches lie 4.6 meV apart. The edge lies 0.153 Å⁻¹ from the zone-boundary point k = (0, 0.5, −0.5), where time reversal makes them meet, and 2.1 meV lower than the band there. Near that point they have no splitting that is linear in k, or one with a coefficient under 0.05 eV Å. The fit gives about 0.031, which is too small to be resolved here.", "The remaining notes are on the crystal's structure and ground state.", "Another structure of this formula, in space group Pbca, lies 26 meV per atom below the crystal."]}, "run_times": {"this_property": ["r²SCAN+SOC single point with band energies (12 atoms, 120 k-points, with a search for the band edges over many further k-points): 42 s on 16 vCPUs (AMD EPYC)."]}}